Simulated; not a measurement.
{"formula": "MgMnAl9", "space_group": "P6_3/mmc", "property": "electric field gradients and quadrupole couplings", "method": {"name": "r²SCAN", "program": "dft", "known_error": "In our tests on 74 crystals, none a known magnet or with a U, 83 quadrupole couplings lay typically 10% from the measured ones, but small ones can be far off, and in four salts with nearly degenerate d orbitals Fe's Mössbauer splittings were mostly 1.6 to 3 times too large."}, "notes": ["The gradients are for atoms at rest. Vzz is the tensor's principal value of largest size. A coupling is the size of eQVzz/h, for the isotope's tabulated quadrupole moment Q (Stone, IAEA, INDC(NDS)-0833, 2021). A site's number counts its element's sites in the structure's order.", "The remaining notes are on the crystal's structure and ground state.", "r²SCAN can give a metal moments that are too large, or that the real one lacks, and can choose the wrong order."], "caution": "Some of these results are doubtful; see the notes after them.", "values": {"sites": {"Mg": {"Vzz_1e21_V_per_m2": -0.28, "asymmetry": 0.0, "isotope": "25Mg", "quadrupole_coupling_size_MHz": 1.33, "highest_NQR_line_MHz": 0.399}, "Mn": {"Vzz_1e21_V_per_m2": -2.83, "asymmetry": 0.0, "isotope": "55Mn", "quadrupole_coupling_size_MHz": 22.6, "highest_NQR_line_MHz": 6.77}, "Al1": {"Vzz_1e21_V_per_m2": 2.0, "asymmetry": 0.99, "isotope": "27Al", "quadrupole_coupling_size_MHz": 7.08, "highest_NQR_line_MHz": 1.88}, "Al2": {"Vzz_1e21_V_per_m2": -2.47, "asymmetry": 0.75, "Vzz_axis": "towards a neighbouring Mn", "isotope": "27Al", "quadrupole_coupling_size_MHz": 8.76, "highest_NQR_line_MHz": 2.42}}}, "structure": {"cell": {"a": 7.442, "c": 8.04}, "sites": [["Mg", "2b", 0, 0, 0.25], ["Mn", "2c", "1/3", "2/3", 0.25], ["Al", "6h", 0.5303, 0.0606, 0.25], ["Al", "12k", 0.2045, 0.409, 0.0273]], "relaxed_in": "r²SCAN", "starting_structure": "a guess, made by putting other elements into a known structure and scaling its cell"}, "ground_state": {"method": "r²SCAN", "program": "dft", "energy_above_hull_meV_per_atom": 149, "magnetic_order": "ferromagnetic", "kind_of_order_is_decided_in_this_method": false}, "notes_on_the_results": {"notes": ["By Löwdin's projections, Al1's p orbital along the axis of Vzz holds 0.65 electrons, and the two across it 0.71 each on average; Al2's p orbital along the axis of Vzz holds 0.85 electrons, and the two across it 0.71 each on average. These counts move charge from anions to cations, so they compare only between sites with like neighbours, and to about 0.03 electron. In our tests an imbalance of under 0.2 electron followed the gradient poorly.", "At Mg and Mn, a coarser mesh of k-points may change the gradient by up to a quarter, or by 0.04 × 10²¹ V/m² where it is small.", "The gradients are those of the magnetic state, whose order, uneven filling of the orbitals or slight distortion can give a site a gradient or an asymmetry that the structure's symmetry forbids. Where it makes a site's atoms differ, the largest is given. Vzz runs from −2.47 to −2.08 at Al2. An NQR line leaves out the hyperfine field of that order, which would split it.", "Where the asymmetry is near 1, Vzz's sign and axis say little.", "The remaining notes are on the crystal's structure and ground state.", "The magnetic order is undecided, since an order that lay near or below parallel spins in rougher runs has no final run on this structure.", "A distortion to a lower symmetry shifts atoms by up to 0.05 Å, which is averaged out in the structure that is given."]}, "run_times": {"this_property": ["r²SCAN single point with electric field gradients, 2 runs (44 atoms, spin-polarised): 45 s (72 k-points) and 67 s (196 k-points) on 16 vCPUs (AMD EPYC).", "r²SCAN single point (44 atoms, 144 k-points, spin-polarised): 77 s on 16 vCPUs (AMD EPYC).", "Together these used 50 vCPU-minutes."]}}